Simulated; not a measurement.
{"formula": "Cu3VSe4", "space_group": "P-43m", "property": "surface energy and band edges", "of": {"face": "(1 0 0)", "terminations": ["2 Se, with Cu2V at 1.35 Å beneath it as cut", "Cu, with 2 Se at 1.44 Å beneath it as cut"]}, "method": {"name": "r²SCAN on a slab", "program": "dft"}, "notes": ["The cut breaks 6.4 Cu–Se (2.39 Å) bonds per nm², besides 3.2 Cu–V (2.79 Å) contacts, for the two new faces together.", "The slab's two sides differ, so its energy and stress are their means, and any pair of numbers is in the order of the terminations.", "The slab is bare and stoichiometric. A learned potential (PET-OMat) chose its cut.", "The remaining notes are on the crystal's structure and ground state.", "r²SCAN puts Cu's and Ag's filled d levels too high, so such a compound's gap is typically 0.6 to 1.1 eV too narrow, and can close."], "caution": "Some of these results are doubtful; see the notes after them.", "structure": {"cell": {"a": 5.582}, "sites": [["Cu", "3c", 0, 0.5, 0.5], ["V", "1b", 0.5, 0.5, 0.5], ["Se", "4e", 0.2573, 0.2573, 0.2573]], "relaxed_in": "r²SCAN", "starting_structure": "a calculated one from the Materials Project", "slab": {"atoms": 32, "thickness_A": 22.3, "surface_cell": {"a": 5.58, "b": 5.58, "gamma": 90.0}}}, "values": {"mean_surface_energy_J_per_m2": null, "ionisation_energy_eV": null, "electron_affinity_eV": null}, "ground_state": {"method": "r²SCAN", "program": "dft", "energy_above_hull_meV_per_atom": 0, "magnetic_order": "none"}, "notes_on_the_results": {"notes": ["As cut, the slab has an electric field inside, from a polar cut or from charge that passes between its sides, and it wasn't relaxed. Another termination of this face needn't have one. Such a field tilts a slab's levels, and makes its energy depend on its thickness. So its figures are unreliable, and none is given as a value."], "on_the_method": {"known_error": "None applies, since it gives no value."}}, "run_times": {"this_property": ["The learned potential PET-OMat, first guess at the structure, which DFT may not use (8 atoms): 9 s on 4 vCPUs (AMD EPYC).", "The learned potential PET-OMat, screening and relaxations of candidate slabs, 3 runs (at most 128 atoms): from 41 s (1 face) to 2.7 min (8 faces) on 16 vCPUs (AMD EPYC), summing to 4.3 min.", "r²SCAN single point, 10 runs (cell with vacuum): from 29 s (48 atoms, 16 k-points) to 63 s (48 atoms, 49 k-points) on 16 vCPUs (AMD EPYC), summing to 7.7 min.", "r²SCAN single point, 9 runs: from 17 s (8 atoms, 252 k-points) to 54 s (48 atoms, 9 k-points, cell with vacuum) on 4 vCPUs (AMD EPYC), summing to 5.5 min.", "r²SCAN relaxation in a fixed cell, 7 runs (cell with vacuum): from 27 s (24 atoms, 12 k-points, 4 steps) to 48 s (48 atoms, 25 k-points, 4 steps) on 16 vCPUs (AMD EPYC), summing to 4.3 min.", "r²SCAN single point with band energies, 3 runs (cell with vacuum): from 73 s (64 atoms, 16 k-points, bands at 10 k-points) to 1.8 min (40 atoms, 24 k-points, bands at 29 k-points) on 16 vCPUs (AMD EPYC), summing to 4.3 min.", "r²SCAN single point with band energies, 2 runs (8 atoms, bands at 1 k-point): 8 s (5×5×5 k-mesh) and 8 s (108 k-points) on 4 vCPUs (AMD EPYC).", "HSE06 single point with band energies (8 atoms, 5×5×5 k-mesh, bands at 4 k-points): 32 s on 16 vCPUs (Intel Xeon 6975P-C).", "HSE06 single point, 3 runs (9 k-points, cell with vacuum): from 85 s (24 atoms) to 3.9 min (32 atoms) on 16 vCPUs (AMD EPYC), summing to 8.2 min.", "Together these used 8.2 vCPU-hours.", "These runs were for 4 cuts of its faces together."]}}